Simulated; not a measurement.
{"defect": "Si in place of Ga", "place": "3.7 Å into the amorphous InGaZnO₄ from interface 2, amorphous InGaZnO₄ over amorphous SiO₂", "stack": "amorphous SiO₂ on amorphous InGaZnO₄", "series": ["Si on the Ga site of amorphous InGaZnO₄ in a stack of amorphous SiO₂ on amorphous InGaZnO₄, by its depth at interface 2, amorphous InGaZnO₄ over amorphous SiO₂"], "model": "The clean cell has 245 atoms and is 11.0 × 11.0 Å in the plane. It repeats 14 Å of amorphous InGaZnO₄ and 12 Å of amorphous SiO₂, with no vacuum. The periodic stack has 14 Å of amorphous InGaZnO₄ and 12 Å of amorphous SiO₂, with two abrupt interfaces and no hydrogen. Both glasses were melted and quenched together, with walls to keep their cations from mixing, on the learned potential NEP89, and then annealed on the learned potential PET-MAD, while a restraint kept the layers from polarising along the normal. This one was chosen from 8 that r²SCAN relaxed, by their energies, gaps, built-in fields and odd coordinations. r²SCAN aged it by keeping whichever of 644 local disturbances lowered it, and relaxed its atoms and its period at a fixed area. The disorder of so small a cell leaves a built-in field of about 0.6 V/nm in the amorphous SiO₂, in r²SCAN. It is one model of many possible local structures.", "method": "Plane-wave PAW DFT in our DFT code, with waves that fade out about a cutoff of 510 eV and end at 561, the one k-point (¼, ¼, ¼) and 0.01 eV of Gaussian smearing. The meta-GGA r²SCAN and the screened hybrid HSE06 each relaxed all the atoms, at a fixed lattice. The learned potential PET-MAD, which knows no charge, relaxed 48 starts near this site and proposed 19 forms. Rough neutral single points, and then the relaxed states' orbitals, suggested which charges could be stable with the Fermi level between about -0.2 and 2.9 eV on HSE06's scale below. No charge past ±4 was tried, nor past ±2 in a cell that differs from the clean one only by an O atom or an added H. r²SCAN relaxed the likeliest forms, and some that were built by rule, with the charge +3, +2, +1 or 0. In each charge that it held, it also relaxed any new form among the lowest two that another learned potential found from those forms and 32 or more distortions. That search had two rounds, whose starts and forms are counted together, repeats included. The second had more and other distortions, and handed up to twice as many forms to r²SCAN. HSE06 relaxed the lowest of them and further starts, with the charge +1 or 0. Each charge's lowest state was then solved again, in every functional, with a free spin and a search for lower electronic states. A charge counts only if it stays at the defect. Its periodic images are removed by this study's own solution of Komsa and Pasquarello's model, with a Gaussian charge and a fitted dipole between layers of calculated permittivity, lined up at the far atoms. As a check, HSE06 relaxed each state again in a cell of twice the area, without that search. A layer's band edges are calculated apart, in the same functional on a k-mesh, and lined up by the potential at its inner atoms. They are the bulk material's, and lack a thin layer's confinement, though a monolayer's are those of the lone sheet. A crystal's have r²SCAN's shift from spin–orbit coupling, which nothing else has, and a glass's lie in the tails of its bands. No energy has vibrations or temperature.", "known_errors": "Against 10 measured levels of dangling bonds at Si and SiC under SiO₂, HSE06 was 0.58 eV off on average (28% of the gap). That failed our check, as it did no better between like cases than predicting no change. On Si its +1/0 levels were on average 0.31 eV too low (28%), and its 0/−1 levels 0.13 eV too high (12%). On SiC those of a C adatom over a second-layer C, which may not be the measured centre, were 2.01 eV too high (62%). Against 46 measured levels of main-group defects in bulk crystals, placed in the middle of such stacks' channels, HSE06 gave a value for 43, and was 0.13 eV off on average (7% of the gap). That missed our marks, but beat predicting no change between like cases. Against 24 measured levels of transition metals placed likewise, HSE06 was 0.18 eV off on average (13% of the gap). That passed our check. Against 9 measured levels in insulators, which are less surely assigned, HSE06 gave a value for 7, and was 0.54 eV off on average (8% of the insulator's calculated gap), mostly too low. That missed our marks, but beat predicting no change between like cases. Against 36 measured valence offsets at insulators, HSE06 was 0.73 eV off on average (36% of their size), mostly too low. That missed our marks, but beat predicting no change between like cases. HSE06's isotropic hyperfine couplings were a median of 22% from 9 measured ones. That missed our marks, but beat predicting no change between like cases. This stack's HSE06 barrier for holes from amorphous InGaZnO₄ into amorphous SiO₂, as a mean over its interfaces, is 0.81 eV (51%) under one laboratory's measurement. A 4×4 k-mesh moved r²SCAN's formation energies of seven defects by up to 0.03 eV (about 1%) in a stack on Si that is 12 Å wide, and a Si vacancy's by 0.18 eV (about 5%) in one of 11 Å. The search for forms had one round unless the method says two, and it can miss a lower one, above all in a glass. After one round, a harder search put some charge over 0.1 eV lower in r²SCAN in 18 of 70 random defects, by 0.55 eV on average (19% of those formation energies) and up to 1.3. After two, a third round did so in 8 of 50 others, by 0.47 eV on average (23% of those formation energies) and up to 1.0. A state with fewer than two unpaired electrons had our DFT code's light search for lower electronic states, and its standard one lowered none of 180 such states. In 139 defects, VASP's r²SCAN levels on the same structures differed by 0.02 eV on average (0.8% of the first layer's HSE06 gap).", "notes": ["None of the other charges that were tried gave HSE06 a deep level in that range. This cell can't show a shallow level."], "conventions": "Edges, levels and orbitals count from each functional's own valence edge of amorphous InGaZnO₄, where that layer comes nearest to the defect. A formation energy has the Fermi level there, and exchanges atoms with Si and α-Ga. A solid element has its r²SCAN structure, a dense k-mesh, and no spin unless it's Cr, Mn, Fe, Co or Ni. A hybrid's energy for a metal is a doubtful zero, as the program often warned there of an unstable state, and its search lowered Co and Ni by 0.1 to 0.3 eV an atom. Atoms keep their numbers in the clean stack. The near atoms' places count from the defect's centre, with z across the layers. Each is at its periodic image nearest that, so a bond may cross the cell's edge. An IAO charge is an atom's charge in our DFT code's intrinsic atomic orbitals.", "the_site_in_the_clean_stack_in_HSE06": {"atoms": [{"atom": "Ga12", "bonds_angstrom": ["O 1.806", "O 1.859", "O 1.861", "O 1.974", "O 2.160"], "iao_charge": 1.01}]}, "band_edges_eV": {"HSE06": {"amorphous InGaZnO₄": {"valence": 0.0, "conduction": 2.62}, "amorphous SiO₂": {"valence": -1.17, "conduction": 6.3}}, "HISS": {"amorphous InGaZnO₄": {"valence": 0.0, "conduction": 3.55}, "amorphous SiO₂": {"valence": -1.34, "conduction": 7.2}}, "TASK": {"amorphous InGaZnO₄": {"valence": 0.0, "conduction": 2.47}, "amorphous SiO₂": {"valence": -1.39, "conduction": 7.1}}, "r²SCAN": {"amorphous InGaZnO₄": {"valence": 0.0, "conduction": 1.51}, "amorphous SiO₂": {"valence": -1.19, "conduction": 5.17}}}, "lowest held charges as the Fermi level rises through the gap of amorphous InGaZnO₄": {"HSE06": ["+1"], "HISS": ["+1"], "TASK": ["+1"], "r²SCAN": ["+1"]}, "charge_states": [{"charge": "+1", "formation_energy_eV": {"HSE06": -5.61, "HISS": -6.37, "r²SCAN": -4.64}, "in_HSE06": {"net_spin_moment_mu_B": 0, "atoms": [{"atom": "Si246", "bonds_angstrom": {"O122": 1.621, "O140": 1.631, "O201": 1.631, "O115": 1.65}, "bond_angles_degrees": [104.4, 107.2, 108.4, 112.1, 112.1, 112.3], "iao_charge": 1.69}, {"atom": "Ga6", "bonds_angstrom": {"O115": 1.854, "O198": 1.879, "O81": 1.891, "O204": 1.895}, "bond_angles_degrees": [91.3, 95.0, 103.8, 110.1, 112.7, 132.3], "iao_charge": 1.16, "iao_charge_in_the_clean_stack": 1.11}, {"atom": "O201", "bonds_angstrom": {"Si246": 1.631, "Zn57": 1.983, "Zn51": 2.039}, "bond_angles_degrees": [86.1, 108.3, 108.7], "iao_charge": -1.12, "iao_charge_in_the_clean_stack": -1.05}, {"atom": "In33", "bonds_angstrom": {"O125": 2.047, "O218": 2.08, "O192": 2.099, "O111": 2.099, "O232": 2.134}, "iao_charge": 1.22, "iao_charge_in_the_clean_stack": 1.21}, {"atom": "O115", "bonds_angstrom": {"Si246": 1.65, "Ga6": 1.854}, "bond_angles_degrees": [114.6], "iao_charge": -0.85, "iao_charge_in_the_clean_stack": -0.79}, {"atom": "Zn50", "bonds_angstrom": {"O70": 1.946, "O209": 1.996, "O78": 2.037, "O220": 2.098}, "bond_angles_degrees": [78.9, 84.5, 108.0, 113.5, 124.8, 153.6], "iao_charge": 1.52, "iao_charge_in_the_clean_stack": 1.53}, {"atom": "O114", "bonds_angstrom": {"Ga17": 1.922, "In31": 2.072, "In24": 2.193}, "bond_angles_degrees": [93.7, 101.8, 143.6], "iao_charge": -0.89, "iao_charge_in_the_clean_stack": -0.94}, {"atom": "Zn51", "bonds_angstrom": {"O106": 1.998, "O187": 2.005, "O201": 2.039, "O92": 2.081}, "bond_angles_degrees": [82.0, 108.5, 110.7, 113.4, 114.6, 124.7], "iao_charge": 1.5, "iao_charge_in_the_clean_stack": 1.51}], "new_bonds_angstrom": {"Zn51–O92": 2.08, "O115–Si246": 1.65, "O122–Si246": 1.62, "O140–Si246": 1.63, "O201–Si246": 1.63}, "broken_bonds_angstrom": {"Ga6–O201": 2.96, "In33–O115": 2.93, "Zn50–O114": 2.61, "Zn51–O122": 2.95}, "largest_move_of_a_host_atom_angstrom": {"within 5 Å": 0.98, "beyond": 0.32}, "included_correction_for_periodic_images_eV": 0.0, "near_atoms_angstrom": {"Si246": [0.0, 0.0, 0.0], "O122": [0.78, 1.4, -0.21], "O140": [-0.03, -0.46, 1.56], "O201": [0.73, -1.1, -0.96], "O115": [-1.51, 0.28, -0.59], "Zn57": [1.29, -2.63, 0.18], "Ga6": [-2.07, -0.92, -1.89], "Zn51": [2.71, -0.65, -1.09], "In29": [-0.62, 2.55, -1.48], "O111": [-0.97, 2.29, 1.83], "O213": [-0.42, 1.1, -2.89], "O106": [2.72, -1.4, 0.76], "Ga17": [-0.63, -1.9, 2.63], "Zn45": [2.6, -0.17, 2.35], "In35": [2.43, 2.58, 0.36], "O181": [-0.13, -3.38, 1.19], "O204": [-2.77, -2.18, -0.66], "In31": [-0.58, 1.08, 3.47], "O125": [-3.1, 0.38, 1.99], "In33": [-2.93, 2.21, 1.1], "O187": [3.45, 1.21, -1.19], "O198": [-1.13, -1.97, -3.13], "O218": [-2.28, 3.3, -0.55], "O114": [-0.99, -0.82, 4.18], "O81": [-3.81, -0.47, -2.49], "O92": [3.79, -1.86, -2.39], "O78": [-2.24, 1.5, 4.79], "O232": [-5.0, 2.37, 0.6], "O192": [-3.53, 3.4, 2.72], "In24": [-0.31, -2.37, 5.58], "Zn50": [-1.71, 0.36, 6.39], "O220": [0.23, 0.75, 7.09], "O209": [-1.27, -1.37, 7.29], "O70": [-3.34, 1.05, 7.19]}}, "change of HSE06's formation energy in a cell of twice the area, eV": 0.12, "higher_forms_without_the_electronic_search": {"HSE06": [{"eV_higher": 0.11, "net_spin_moment_mu_B": 0, "new_bonds_angstrom": {"Zn51–O92": 1.98, "O115–Si246": 1.67, "O122–Si246": 1.61, "O140–Si246": 1.63, "O201–Si246": 1.63}, "broken_bonds_angstrom": {"Zn51–O122": 3.28, "Zn51–O201": 3.38}}], "r²SCAN": [{"eV_higher": 0.06, "net_spin_moment_mu_B": 0, "new_bonds_angstrom": {"Zn51–O92": 1.98, "O115–Si246": 1.68, "O122–Si246": 1.61, "O140–Si246": 1.63, "O201–Si246": 1.64}, "broken_bonds_angstrom": {"Zn51–O122": 3.27, "Zn51–O201": 3.39}}, {"eV_higher": 0.86, "net_spin_moment_mu_B": 0, "new_bonds_angstrom": {"O111–Si246": 1.69, "O115–Si246": 1.64, "O122–Si246": 1.6, "O140–Si246": 1.6}, "broken_bonds_angstrom": {"Ga6–O81": 2.96, "In29–O122": 2.79}}, {"eV_higher": 1.09, "net_spin_moment_mu_B": 0, "new_bonds_angstrom": {"Ga9–O231": 2.21, "In23–O204": 2.31, "Zn51–O92": 1.95, "Zn51–O98": 2.17, "Zn55–O189": 2.06, "Zn57–O95": 2.15, "O106–Si246": 1.68, "O122–Si246": 1.62, "O140–Si246": 1.63, "O201–Si246": 1.63}, "broken_bonds_angstrom": {"Zn51–O122": 3.21, "Zn51–O201": 3.47, "Zn55–O95": 2.68, "Zn57–O106": 3.39, "Zn60–O106": 2.52}}, {"eV_higher": 1.22, "net_spin_moment_mu_B": 0, "new_bonds_angstrom": {"Ga6–O213": 1.89, "O115–Si246": 1.65, "O140–Si246": 1.63, "O201–Si246": 1.63, "O204–Si246": 1.68}, "broken_bonds_angstrom": {"Ga6–O201": 2.93, "Ga6–O204": 2.8, "In32–O237": 2.77, "In33–O115": 2.78}}, {"eV_higher": 1.47, "net_spin_moment_mu_B": 0, "new_bonds_angstrom": {"In23–O88": 2.37, "Zn45–O140": 2.05, "Zn51–O92": 2.02, "O115–Si246": 1.61, "O122–Si246": 1.62, "O201–Si246": 1.59, "O213–Si246": 1.72}, "broken_bonds_angstrom": {"Ga6–O201": 3.42, "In27–O225": 2.78, "In29–O115": 3.08, "In33–O115": 3.42, "Zn51–O122": 3.3}}]}}], "to_add_to_HSE06's_formation_energies_eV": {"with Si from amorphous SiO₂ that is in equilibrium with the element O": 8.58}, "charges_tried_and_not_held": {"HSE06": {"0": "an electron lay in the stack's own empty states, wholly or in part"}, "r²SCAN": {"+3": "a hole lay in the stack's own filled states, wholly or in part", "+2": "the charge or a change of bonds went elsewhere in the stack", "0": "an electron lay in the stack's own empty states, wholly or in part"}}, "agreement_of_the_functionals": {"formation_energies_of_one_sign": "1 of 1"}, "run_times": ["r²SCAN relaxation in our DFT code, 15 runs (245 atoms): 102 to 1,242 s each on 16 vCPUs (AMD EPYC, AMD EPYC 9755, Intel Xeon, Intel Xeon Platinum 8488C).", "search of the defect's forms with the learned potential PET-MAD, 2 runs (245 atoms): 250 to 281 s each on 16 vCPUs (AMD EPYC).", "r²SCAN single point with a search for lower states in our DFT code, 2 runs (245 atoms): 126 to 196 s each on 16 vCPUs (AMD EPYC, Intel Xeon).", "r²SCAN rough single points on the proposed forms in our DFT code, 6 runs (245 atoms): 40 to 256 s each on 16 vCPUs (AMD EPYC, Intel Xeon).", "relaxations with a learned potential, and not DFT, 2 runs (245 atoms): 4 to 12 s each on one shared H100.", "HSE06 relaxation in our DFT code (245 atoms): 22 s on one H200.", "HSE06 single point with a search for lower states in our DFT code (245 atoms): 39 s on one H200.", "HSE06 relaxation in our DFT code, 3 runs (245 atoms): 329 to 1,084 s each on 16 vCPUs (AMD EPYC, AMD EPYC 9755, Intel Xeon).", "HSE06 single point with a search for lower states in our DFT code (245 atoms): 2,368 s on 32 vCPUs (Intel Xeon).", "HISS single point with a search for lower states in our DFT code (245 atoms): 52 s on one H100.", "HISS single point with a search for lower states in our DFT code (245 atoms): 61 s on one H200.", "TASK single point with a search for lower states in our DFT code (245 atoms): 13 s on one H100.", "TASK single point with a search for lower states in our DFT code (245 atoms): 119 s on 16 vCPUs (AMD EPYC).", "r²SCAN relaxation in our DFT code (245 atoms): 14 s on one H100.", "HSE06 relaxation in our DFT code, 2 runs (490 atoms): 27 to 42 s each on one H100."]}